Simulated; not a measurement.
{"formula": "C6H15BrN2O4", "space_group": "P2_1", "property": "electric field gradients and quadrupole couplings", "method": {"name": "r²SCAN+rVV10", "program": "dft", "known_error": "In our tests on 74 crystals, 83 quadrupole couplings of various elements lay typically 10% from the measured ones, and within 25% four times in five, though small ones can be far off."}, "notes": ["The gradients are for atoms at rest. Vzz is the tensor's principal value of largest size. A coupling is the size of eQVzz/h, for the isotope's tabulated quadrupole moment Q (Stone, IAEA, INDC(NDS)-0833, 2021). A site's number counts its element's sites in the structure's order.", "Our tests had no ²H, and no ¹⁴N in a molecule. Where water or a CH₃, NH₃ or NH₄ group turns, a measured coupling is an average, and can be far smaller.", "The remaining notes are on the crystal's structure and ground state.", "In a crystal of molecules, the gap in r²SCAN+rVV10 was typically 35 to 45% narrower than by G₀W₀ in our tests."], "caution": "Some of these results are doubtful; see the notes after them.", "structure": {"cell": {"a": 9.123, "b": 5.158, "c": 11.088, "beta": 91.1}, "sites": [["C", "2a", 0.1182, 0.0384, 0.3869], ["C", "2a", 0.1166, 0.0037, 0.8859], ["C", "2a", 0.2761, 0.9729, 0.3601], ["C", "2a", 0.2692, 0, 0.9432], ["C", "2a", 0.2974, 0.7023, 0.3086], ["C", "2a", 0.2959, 0.2356, 0.0233], ["H", "2a", 0.0519, 0.0183, 0.305], ["H", "2a", 0.0357, 1.0065, 0.9568], ["H", "2a", 0.0745, 0.9094, 0.4556], ["H", "2a", 0.1005, 0.1751, 0.8293], ["H", "2a", 0.1104, 0.2383, 0.4187], ["H", "2a", 0.0978, 0.8312, 0.8308], ["H", "2a", 0.2208, 0.4651, 0.1764], ["H", "2a", 0.285, 0.826, 0.998], ["H", "2a", 0.3177, 0.1094, 0.2938], ["H", "2a", 0.351, 0.8527, 0.5307], ["H", "2a", 0.3485, 0.174, 0.5138], ["H", "2a", 0.3804, 0.1596, 0.7982], ["H", "2a", 0.3708, 0.8362, 0.7941], ["H", "2a", 0.4794, 0.9984, 0.4478], ["H", "2a", 0.4864, -0.0175, 0.894], ["O", "2a", 0.2062, 0.6542, 0.2212], ["O", "2a", 0.2176, 0.2422, 0.1164], ["O", "2a", 0.3943, 0.5564, 0.3475], ["O", "2a", 0.3883, 0.401, 0.9933], ["N", "2a", 0.37, 0.0016, 0.4702], ["N", "2a", 0.3845, -0.0056, 0.85], ["Br", "2a", 0.2962, 0.5065, 0.6546]], "relaxed_in": "r²SCAN+rVV10", "starting_structure": "a measured one from the Crystallography Open Database"}, "values": {"sites": {"C1": {"Vzz_1e21_V_per_m2": 1.3, "asymmetry": 0.47}, "C2": {"Vzz_1e21_V_per_m2": 1.27, "asymmetry": 0.12}, "C3": {"Vzz_1e21_V_per_m2": 3.83, "asymmetry": 0.34}, "C4": {"Vzz_1e21_V_per_m2": 3.81, "asymmetry": 0.23}, "C5": {"Vzz_1e21_V_per_m2": 3.82, "asymmetry": 0.49}, "C6": {"Vzz_1e21_V_per_m2": 3.91, "asymmetry": 0.32}, "H1": {"Vzz_1e21_V_per_m2": 2.84, "asymmetry": 0.02, "isotope": "2H", "quadrupole_coupling_size_MHz": 0.196, "highest_NQR_line_MHz": 0.148}, "H2": {"Vzz_1e21_V_per_m2": 2.83, "asymmetry": 0.03, "isotope": "2H", "quadrupole_coupling_size_MHz": 0.196, "highest_NQR_line_MHz": 0.148}, "H3": {"Vzz_1e21_V_per_m2": 2.79, "asymmetry": 0.04, "isotope": "2H", "quadrupole_coupling_size_MHz": 0.192, "highest_NQR_line_MHz": 0.146}, "H4": {"Vzz_1e21_V_per_m2": 2.76, "asymmetry": 0.03, "isotope": "2H", "quadrupole_coupling_size_MHz": 0.191, "highest_NQR_line_MHz": 0.145}, "H5": {"Vzz_1e21_V_per_m2": 2.78, "asymmetry": 0.04, "isotope": "2H", "quadrupole_coupling_size_MHz": 0.192, "highest_NQR_line_MHz": 0.146}, "H6": {"Vzz_1e21_V_per_m2": 2.79, "asymmetry": 0.04, "isotope": "2H", "quadrupole_coupling_size_MHz": 0.193, "highest_NQR_line_MHz": 0.146}, "H7": {"Vzz_1e21_V_per_m2": 0.74, "asymmetry": 0.14, "isotope": "2H", "quadrupole_coupling_size_MHz": 0.051, "highest_NQR_line_MHz": 0.04}, "H8": {"Vzz_1e21_V_per_m2": 2.59, "asymmetry": 0.05, "isotope": "2H", "quadrupole_coupling_size_MHz": 0.179, "highest_NQR_line_MHz": 0.136}, "H9": {"Vzz_1e21_V_per_m2": 2.59, "asymmetry": 0.03, "isotope": "2H", "quadrupole_coupling_size_MHz": 0.179, "highest_NQR_line_MHz": 0.136}, "H10": {"Vzz_1e21_V_per_m2": 2.69, "asymmetry": 0.02, "isotope": "2H", "quadrupole_coupling_size_MHz": 0.186, "highest_NQR_line_MHz": 0.141}, "H11": {"Vzz_1e21_V_per_m2": 2.81, "asymmetry": 0.03, "isotope": "2H", "quadrupole_coupling_size_MHz": 0.194, "highest_NQR_line_MHz": 0.147}, "H12": {"Vzz_1e21_V_per_m2": 2.99, "asymmetry": 0.03, "isotope": "2H", "quadrupole_coupling_size_MHz": 0.207, "highest_NQR_line_MHz": 0.157}, "H13": {"Vzz_1e21_V_per_m2": 2.9, "asymmetry": 0.02, "isotope": "2H", "quadrupole_coupling_size_MHz": 0.2, "highest_NQR_line_MHz": 0.151}, "H14": {"Vzz_1e21_V_per_m2": 2.79, "asymmetry": 0.01, "isotope": "2H", "quadrupole_coupling_size_MHz": 0.193, "highest_NQR_line_MHz": 0.145}, "H15": {"Vzz_1e21_V_per_m2": 2.37, "asymmetry": 0.03, "isotope": "2H", "quadrupole_coupling_size_MHz": 0.164, "highest_NQR_line_MHz": 0.124}, "O1": {"Vzz_1e21_V_per_m2": 11.4, "asymmetry": 0.39, "isotope": "17O", "quadrupole_coupling_size_MHz": 7.05, "highest_NQR_line_MHz": 2.06}, "O2": {"Vzz_1e21_V_per_m2": -10.3, "asymmetry": 0.95, "isotope": "17O", "quadrupole_coupling_size_MHz": 6.41, "highest_NQR_line_MHz": 1.71}, "O3": {"Vzz_1e21_V_per_m2": -14.1, "asymmetry": 0.24, "isotope": "17O", "quadrupole_coupling_size_MHz": 8.74, "highest_NQR_line_MHz": 2.59}, "O4": {"Vzz_1e21_V_per_m2": -13.3, "asymmetry": 0.39, "isotope": "17O", "quadrupole_coupling_size_MHz": 8.21, "highest_NQR_line_MHz": 2.4}, "N1": {"Vzz_1e21_V_per_m2": 1.57, "asymmetry": 0.05, "isotope": "14N", "quadrupole_coupling_size_MHz": 0.775, "highest_NQR_line_MHz": 0.592}, "N2": {"Vzz_1e21_V_per_m2": 1.78, "asymmetry": 0.83, "isotope": "14N", "quadrupole_coupling_size_MHz": 0.881, "highest_NQR_line_MHz": 0.844}, "Br": {"Vzz_1e21_V_per_m2": -3.8, "asymmetry": 0.38, "Vzz_axis": "at 82° to the line to its nearest atom, an H", "isotope": "79Br", "quadrupole_coupling_size_MHz": 28.4, "highest_NQR_line_MHz": 14.5}}}, "ground_state": {"method": "r²SCAN+rVV10", "program": "dft", "energy_above_hull_meV_per_atom": 99, "magnetic_order": "none"}, "notes_on_the_results": {"notes": ["By Löwdin's projections, Br's p orbital along the axis of Vzz holds 1.92 electrons, and the two across it 1.86 each on average. These counts move charge from anions to cations, so they compare only between sites with like neighbours, and to about 0.03 electron. In our tests an imbalance of under 0.2 electron followed the gradient poorly.", "Where the asymmetry is near 1, Vzz's sign and axis say little.", "The remaining notes are on the crystal's structure and ground state.", "Its volume ends 5% smaller than in the measured structure from which it began. The calculation leaves out thermal and zero-point expansion."]}, "run_times": {"this_property": ["r²SCAN+rVV10 single point with electric field gradients (56 atoms, 84 k-points): 29 s on 16 vCPUs (AMD EPYC).", "r²SCAN+rVV10 single point (56 atoms, 84 k-points): 43 s on 16 vCPUs (AMD EPYC).", "Together these used 19 vCPU-minutes."]}}